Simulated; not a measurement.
{"material": "amorphous Ta₆₃Zr₂₆La₁₁ oxide", "family": "optical oxide films and glasses", "design": {"base": "Ta", "second": "La", "second_percent": 11, "third": "Zr", "third_percent": 26, "fourth": null, "fourth_percent": 0}, "nominal_atomic_percent": {"La": 3.37, "O": 69.33, "Ta": 19.33, "Zr": 7.98}, "method": "The learned potential PET-MAD-S 1.6 cooled 6 melts of about 100 atoms (starting temperature 4200 to 4500 K) at 92 to 99 K/ps, with its pressure corrected to DFT's, to 45% of their starting temperature, and then to 300 K in a few ps. r²SCAN+rVV10 then relaxed each glass's atoms and volume at 0 K. Springs kept the hot anions from pairing. So fast a quench leaves more disorder than a real glass has, and the composition may really crystallise or unmix. VASP then calculated the cells in r²SCAN+rVV10 at one k-point, without spin. A cell counts as relaxed if no force is over 0.15 eV/Å. A learned potential proposes how the ions follow a strain or a field, and directions in which it slides are pinned. That can leave one cell's modulus a fifth too high. The moduli are Voigt's averages, an upper bound. Neighbours are counted within 1.32 times the cation's usual distance to its three nearest anions, and their means are over the cations. The mean bond length averages each kind of bond's median. The formation energy is from the elements' crystals and molecules, whose runs had their own cutoff and k-meshes, with no correction. The electrons' responses are plain r²SCAN's. The spectrum is of independent electrons on a finer mesh, with the empty bands raised by HSE06's shift. Tauc's line is fitted where α is 30,000 to 200,000 per cm, and no gap is given where it ends well below the cells' lowest transitions. The index is at 633 nm, from ε∞ in a finite field, with that spectrum's dispersion.", "check_against_measurements": {"summary": "Against measurements on dense films and bulk glasses of oxides and oxynitrides, this method's mean error, and its root-mean-square error in a change, were: density 1% low and 5% (45 cases); Young's modulus 18% low and 21% (29 cases); index 1% high and 3% (34 cases); dielectric constant κ 3% low and 37% (76 cases); Tauc gap 13% low and 23% (31 cases, and 1 with no value). Over amorphous materials of all sorts, they were 1% high and 2% for 50 bond lengths, and 1% high and 13% for 53 coordination numbers. No formation energy or thermal conductivity was compared.", "properties": {"density": {"bar": "met", "least_change_taken_as_resolved": "12%"}, "Young's modulus": {"bar": "missed, with an error in a change of 21% (23% among films), against a bar of 11% and 64% for predicting no change", "least_change_taken_as_resolved": "26%"}, "refractive index": {"bar": "missed, with an error in a change of 4.1% among films, against a bar of 3.5% and 19% for predicting no change", "least_change_taken_as_resolved": "7%"}, "dielectric constant κ": {"bar": "missed, with an error in a change of 37% (45% among films), against a bar of 15% and 90% for predicting no change", "least_change_taken_as_resolved": "57%"}, "Tauc gap": {"bar": "missed, with an error in a change of 23%, against a bar of 9% and 39% for predicting no change", "least_change_taken_as_resolved": "26%"}, "mean bond length": {"bar": "missed, with an error in a change of 2.7% among films, against a bar of 2% and 22% for predicting no change", "least_change_taken_as_resolved": "4%"}, "mean coordination number": {"bar": "missed, with an error in a change of 13% (15% among films), against a bar of 10% and 69% for predicting no change", "least_change_taken_as_resolved": "17%"}}}, "density_g_per_cm3": {"mean": 7.178, "standard_error": 0.127, "cells": 6}, "youngs_modulus_gpa": {"mean": 110.161, "standard_error": 2.854, "cells": 5}, "refractive_index": {"mean": 2.161, "standard_error": 0.008, "cells": 4}, "static_dielectric_constant": {"mean": 23.21, "standard_error": 1.852, "cells": 4}, "tauc_gap_ev": {"mean": 4.742, "standard_error": 0.049, "cells": 4}, "mean_coordination": {"mean": 6.223, "standard_error": 0.064, "cells": 6}, "mean_bond_length_angstrom": {"mean": 2.096, "standard_error": 0.007, "cells": 6}, "formation_energy_ev_per_atom": {"mean": -3.274, "standard_error": 0.006, "cells": 6}, "reuss_lower_bound_on_youngs_modulus_gpa": 97.404, "neighbours": {"La": {"O": {"number": 8.3, "median_distance_angstrom": 2.54}}, "O": {"La": {"number": 0.399, "median_distance_angstrom": 2.54}, "Ta": {"number": 1.615, "median_distance_angstrom": 1.974}, "Zr": {"number": 0.738, "median_distance_angstrom": 2.121}}, "Ta": {"O": {"number": 5.793, "median_distance_angstrom": 1.974}}, "Zr": {"O": {"number": 6.396, "median_distance_angstrom": 2.121}}}, "spectrum": {"note": "Near and below the gap it includes the defect states that so fast a quench leaves.", "photon_energy_ev": [3.7, 4.2, 4.7, 5.2, 5.7, 6.2, 6.7, 7.2, 7.7], "epsilon_2": [0.0, 0.0, 0.034, 0.481, 2.006, 4.133, 5.52, 5.978, 5.599]}, "notes_on_the_results": {"remarks": ["Cell 6 gave no elastic constants. They came out unstable, which this method's noise can cause.", "HSE06's highest filled and lowest empty levels at Γ, which may be a defect's, lie 4.48, 4.66, 4.62, 4.81 eV apart in the cells. It puts the six levels on each side of the gap 1.07 eV further apart, on average, than r²SCAN does.", "Tauc's line is fitted to the cells' mean r²SCAN spectrum of independent electrons, raised by that much, where α is 30,000 to 200,000 cm⁻¹. α first reaches 10,000 cm⁻¹ at 4.85 eV and 100,000 cm⁻¹ at 5.45 eV.", "The cells' own indices are 2.161, 2.154, 2.145, 2.182, and those cells' mean density is 7.372 g/cm³."]}, "run_times": ["melt and quench on the learned potential PET-MAD-S 1.6 (with VASP's single points, to correct its pressure), 6 runs (98 to 104 atoms): 7,179 to 8,674 s each on 4 vCPUs (AMD EPYC).", "r²SCAN+rVV10 relaxation in VASP, 6 runs (98 to 104 atoms): 604 to 3,086 s each on 16 vCPUs (AMD EPYC, Intel Xeon).", "r²SCAN response to a field in VASP, 4 runs (98 to 104 atoms): 2,945 to 4,206 s each on 16 vCPUs (AMD EPYC).", "r²SCAN+rVV10 force constants in VASP, 4 runs (98 to 104 atoms): 832 to 1,490 s each on 16 vCPUs (AMD EPYC).", "r²SCAN+rVV10 elastic constants in VASP, 5 runs (98 to 104 atoms): 1,104 to 1,936 s each on 16 vCPUs (AMD EPYC, Intel Xeon).", "HSE06 levels in VASP, 4 runs (98 to 104 atoms): 356 to 508 s each on 16 vCPUs (AMD EPYC, Intel Xeon).", "r²SCAN optical spectrum in VASP, 4 runs (98 to 104 atoms): 1,072 to 1,788 s each on 16 vCPUs (AMD EPYC).", "r²SCAN+rVV10 elastic constants in VASP, with no result: 1,376 s on 16 vCPUs (AMD EPYC)."]}